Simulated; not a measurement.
{"formula": "Tb(SeO3)F", "space_group": "P2_1/m", "property": "effective masses", "method": {"name": "r²SCAN without spin–orbit coupling or phonons, as the bare bands' conductivity masses, averaged over each edge's carriers at 300 K", "program": "Our DFT code and BoltzTraP2 26.3.1", "known_error": "We have no test with 4f electrons in the core, and in our tests against HSE06 with spin–orbit coupling, r²SCAN's mean masses were 8% off for the electrons of 12 semiconductors and 13% off for the holes of nine, which were mostly too light."}, "notes": ["A carrier's mass is the harmonic mean over directions.", "The distance to the next band is the least at one k-point, among the states within 0.1 eV of the edge.", "Real 4f levels, which are left out, can lie within the gap, and then take the place of a band edge.", "Coordinates of k are in the reciprocal axes of the conventional cell.", "The remaining notes are on the crystal's structure and ground state.", "Tb is calculated as trivalent, with its 4f electrons held in the core, so their moment and levels are left out. Its PAW file is pslibrary's, regenerated with an added f projector that was set by agreement with VASP.", "Tb's filled 4f level can really lie above the anions' bands, and narrow the gap greatly.", "The gap in r²SCAN is usually too narrow, unless a real 4f level lies inside it."], "structure": {"cell": {"a": 4.416, "b": 7.042, "c": 6.571, "beta": 96.15}, "sites": [["Tb", "2e", 0.0405, 0.25, 0.1326], ["Se", "2e", 0.8156, 0.25, 0.6472], ["O", "2e", 0.0764, 0.25, 0.4816], ["O", "4f", 0.061, 0.5743, 0.1813], ["F", "2e", 0.5404, 0.25, 0.1426]], "relaxed_in": "r²SCAN", "starting_structure": "a calculated one, made by putting other elements into a structure from the Materials Project or the Crystallography Open Database and relaxing it with the learned potential PET-OMat"}, "values": {"electron_mass_mₑ": 1.9, "electron_masses_by_direction_mₑ": {"at 26° from the normal to the bc plane": 1.4, "along b": 1.5, "at 6° from [10−1]": 4.6}, "electron_density_of_states_mass_mₑ": 2.3, "effective_density_of_conduction_states_at_300_K_per_cm3": 8.5e+19, "conduction_bottom_at": "zone-boundary point k = (0.5, 0, −0.5)", "distance_to_the_next_conduction_band_eV": 1.01, "hole_mass_mₑ": 2.2, "hole_masses_by_direction_mₑ": {"along a": 0.98, "normal to the ab plane": 4.1, "along b": 12}, "hole_density_of_states_mass_mₑ": 4.2, "effective_density_of_valence_states_at_300_K_per_cm3": 2.1e+20, "valence_top_at": "zone-boundary point k = (0.5, 0, 0)", "distance_to_the_next_valence_band_eV": 0.0}, "ground_state": {"method": "r²SCAN", "program": "our DFT code", "energy_above_hull_meV_per_atom": 15, "magnetic_order_without_4f_moments": "none"}, "notes_on_the_results": {"notes": ["The remaining notes are on the crystal's structure and ground state.", "Another structure of this formula, one built by analogy with a form of HoSeO₃F, in space group P2_1/c, lies 15 meV per atom below the crystal."]}, "run_times": {"this_property": ["Our DFT code, r²SCAN single point with band energies, 5 runs (12 atoms, 48 k-points): from 7 s (bands at 265 k-points) to 17 s (bands at 320 k-points) on 16 vCPUs (Intel Xeon), summing to 63 s.", "Our DFT code, r²SCAN single point with band energies (12 atoms, 48 k-points, bands at 2 k-points): 10 s on 4 vCPUs (Intel Xeon).", "BoltzTraP2, band interpolation and Boltzmann transport (12 atoms, 4 bands, 596 irreducible k-points): 12 s on 4 vCPUs (AMD EPYC).", "Together these used 18 vCPU-minutes."]}}